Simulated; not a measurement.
{"material": "amorphous Zr₅₅Si₃₆Hf₉ oxide", "family": "amorphous high-κ oxides", "design": {"base": "Zr", "second": "Hf", "second_percent": 9, "third": "Si", "third_percent": 36, "fourth": null, "fourth_percent": 0, "nitrogen": 0}, "nominal_atomic_percent": {"Hf": 3.0, "O": 66.67, "Si": 12.0, "Zr": 18.33}, "method": "The learned potential PET-MAD-S 1.6 cooled 6 melts of about 100 atoms (starting temperature 3900 to 4400 K) at 85 to 96 K/ps, with its pressure corrected to DFT's, to 45% of their starting temperature, and then to 300 K in a few ps. r²SCAN+rVV10 then relaxed each glass's atoms and volume at 0 K. Springs kept the hot anions from pairing. So fast a quench leaves more disorder than a real glass has, and the composition may really crystallise or unmix. VASP then calculated the cells in r²SCAN+rVV10 at one k-point, without spin. A cell counts as relaxed if no force is over 0.15 eV/Å. A learned potential proposes how the ions follow a strain or a field, and directions in which it slides are pinned. That can leave one cell's modulus a fifth too high. The moduli are Voigt's averages, an upper bound. Neighbours are counted within 1.32 times the cation's usual distance to its three nearest anions, and their means are over the cations. The mean bond length averages each kind of bond's median. The formation energy is from the elements' crystals and molecules, whose runs had their own cutoff and k-meshes, with no correction. The electrons' responses are plain r²SCAN's. The spectrum is of independent electrons on a finer mesh, with the empty bands raised by HSE06's shift. Tauc's line is fitted where α is 30,000 to 200,000 per cm, and no gap is given where it ends well below the cells' lowest transitions. The index is at 633 nm, from ε∞ in a finite field, with that spectrum's dispersion.", "check_against_measurements": {"summary": "Against measurements on dense films and bulk glasses of oxides and oxynitrides, this method's mean error, and its root-mean-square error in a change, were: density 1% low and 5% (45 cases); Young's modulus 18% low and 21% (29 cases); index 1% high and 3% (34 cases); dielectric constant κ 3% low and 37% (76 cases); Tauc gap 13% low and 23% (31 cases, and 1 with no value). Over amorphous materials of all sorts, they were 1% high and 2% for 50 bond lengths, and 1% high and 13% for 53 coordination numbers. No formation energy or thermal conductivity was compared.", "properties": {"density": {"bar": "met", "least_change_taken_as_resolved": "12%"}, "Young's modulus": {"bar": "missed, with an error in a change of 21% (23% among films), against a bar of 11% and 64% for predicting no change", "least_change_taken_as_resolved": "26%"}, "refractive index": {"bar": "missed, with an error in a change of 4.1% among films, against a bar of 3.5% and 19% for predicting no change", "least_change_taken_as_resolved": "7%"}, "dielectric constant κ": {"bar": "missed, with an error in a change of 37% (45% among films), against a bar of 15% and 90% for predicting no change", "least_change_taken_as_resolved": "57%"}, "Tauc gap": {"bar": "missed, with an error in a change of 23%, against a bar of 9% and 39% for predicting no change", "least_change_taken_as_resolved": "26%"}, "mean bond length": {"bar": "missed, with an error in a change of 2.7% among films, against a bar of 2% and 22% for predicting no change", "least_change_taken_as_resolved": "4%"}, "mean coordination number": {"bar": "missed, with an error in a change of 13% (15% among films), against a bar of 10% and 69% for predicting no change", "least_change_taken_as_resolved": "17%"}}}, "known_limit": "In the comparison with measurements, five of nine films with much La or Zr had a calculated κ of 1.6 to 1.8 times the measured one, though two of LaLuO₃ had a third too little. So a rise in κ that comes from adding either may not be real.", "density_g_per_cm3": {"mean": 4.667, "standard_error": 0.074, "cells": 6}, "youngs_modulus_gpa": {"mean": 101.574, "standard_error": 5.48, "cells": 6}, "refractive_index": {"mean": 1.923, "standard_error": 0.018, "cells": 4}, "static_dielectric_constant": {"mean": 13.404, "standard_error": 0.965, "cells": 4}, "tauc_gap_ev": {"mean": 5.413, "standard_error": 0.096, "cells": 4}, "mean_coordination": {"mean": 5.505, "standard_error": 0.089, "cells": 6}, "mean_bond_length_angstrom": {"mean": 1.998, "standard_error": 0.007, "cells": 6}, "formation_energy_ev_per_atom": {"mean": -3.368, "standard_error": 0.005, "cells": 6}, "reuss_lower_bound_on_youngs_modulus_gpa": 84.54, "neighbours": {"Hf": {"O": {"number": 6.111, "median_distance_angstrom": 2.095}}, "O": {"Hf": {"number": 0.275, "median_distance_angstrom": 2.095}, "Si": {"number": 0.722, "median_distance_angstrom": 1.631}, "Zr": {"number": 1.755, "median_distance_angstrom": 2.134}}, "Si": {"O": {"number": 4.014, "median_distance_angstrom": 1.631}}, "Zr": {"O": {"number": 6.382, "median_distance_angstrom": 2.134}}}, "spectrum": {"note": "Near and below the gap it includes the defect states that so fast a quench leaves.", "photon_energy_ev": [4.4, 4.9, 5.4, 5.9, 6.4, 6.9, 7.4, 7.9, 8.4], "epsilon_2": [0.0, 0.0, 0.032, 0.309, 1.123, 2.453, 3.497, 3.896, 3.993]}, "notes_on_the_results": {"remarks": ["HSE06's highest filled and lowest empty levels at Γ, which may be a defect's, lie 5.04, 5.21, 5.02, 5.64 eV apart in the cells. It puts the six levels on each side of the gap 1.17 eV further apart, on average, than r²SCAN does.", "Tauc's line is fitted to the cells' mean r²SCAN spectrum of independent electrons, raised by that much, where α is 30,000 to 200,000 cm⁻¹. α first reaches 10,000 cm⁻¹ at 5.60 eV and 100,000 cm⁻¹ at 6.25 eV.", "The cells' own indices are 1.903, 1.918, 1.976, 1.894, and those cells' mean density is 4.610 g/cm³."]}, "run_times": ["melt and quench on the learned potential PET-MAD-S 1.6 (with VASP's single points, to correct its pressure), 6 runs (99 to 102 atoms): 4,852 to 8,356 s each on 4 vCPUs (AMD EPYC).", "r²SCAN+rVV10 relaxation in VASP, 6 runs (99 to 102 atoms): 338 to 713 s each on 16 vCPUs (AMD EPYC).", "r²SCAN response to a field in VASP, 4 runs (99 to 102 atoms): 1,049 to 5,145 s each on 16 vCPUs (AMD EPYC, Intel Xeon).", "r²SCAN+rVV10 force constants in VASP, 4 runs (99 to 102 atoms): 638 to 890 s each on 16 vCPUs (AMD EPYC).", "r²SCAN+rVV10 elastic constants in VASP, 6 runs (99 to 102 atoms): 701 to 1,259 s each on 16 vCPUs (AMD EPYC, Intel Xeon).", "HSE06 levels in VASP, 4 runs (99 to 102 atoms): 192 to 506 s each on 16 vCPUs (AMD EPYC).", "r²SCAN optical spectrum in VASP, 4 runs (99 to 102 atoms): 708 to 1,269 s each on 16 vCPUs (AMD EPYC)."]}